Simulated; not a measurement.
{"formula": "Y5P4Te", "space_group": "Immm", "property": "orbital make-up of the electronic states", "method": {"name": "r²SCAN, with Löwdin's projections of the states", "program": "our DFT code", "known_error": "In our tests on 61 crystals, our DFT code and VASP agreed within 0.05 eV on a centre and 1 point on a share nine times in ten, but another choice of orbitals often changes a share by 10 to 60% of itself, and typically moves a centre by 0.1 eV, or by 0.3 for an early metal's d and 0.7 for a metal's p."}, "notes": ["Our DFT code projects the states on free atoms' orbitals, made orthogonal by Löwdin's method, and our own script averages over energy, so counts and shares are approximate.", "A shell's centre is the mean energy of the middle 80% of its filled states, over all its element's atoms, and its marks are the means around their 10% and 90% points. Its count includes its share of the bonds, so a formally empty shell has one too.", "Energies are from the Fermi level, and states are counted down to −17 eV. A shell may have gaps between its marks, so its centre is a mean and needn't be a level. Weight in a distant band can pull a mark far out, and the centre too.", "Densities of states are of both spins, and are converged to about 5%, except beside narrow peaks and in dips. Those at the Fermi level are averaged over about 0.1 eV, so beside a steep edge they take in its tail.", "The rest of the states lies in shells that aren't named, such as most elements' outer s, or in no orbital, as between the atoms. Most metals' empty p shells aren't projected on, so their neighbours' counts and shares take in part of that weight.", "The d shell of Y is wide enough to take in part of the neighbours' states, so its weight in the filled states and at the Fermi level can be too high.", "These states are calculated without spin–orbit coupling, which would split Te 5p."], "structure": {"cell": {"a": 4.06, "b": 5.8, "c": 20.495}, "sites": [["Y", "2a", 0, 0, 0], ["Y", "4i", 0, 0, 0.1984], ["Y", "4i", 0, 0, 0.3864], ["P", "4j", 0.5, 0, 0.0998], ["P", "4j", 0.5, 0, 0.2962], ["Te", "2d", 0.5, 0, 0.5]], "relaxed_in": "r²SCAN", "starting_structure": "a calculated one from the Alexandria database"}, "values": {"filled_shells": {"Y 4d": {"electrons_per_atom": 2.0, "centre_eV": null, "lower_mark_eV": null, "upper_mark_eV": -1.3}, "P 3p": {"electrons_per_atom": 4.0, "centre_eV": -2.9, "lower_mark_eV": -4.2, "upper_mark_eV": -2.0}, "Te 5s": {"electrons_per_atom": 1.6, "centre_eV": -12.59, "lower_mark_eV": -12.9, "upper_mark_eV": -11.8}, "Te 5p": {"electrons_per_atom": 4.5, "centre_eV": -4.2, "lower_mark_eV": -5.2, "upper_mark_eV": -2.6}}, "states_at_the_fermi_level_per_eV_per_atom": 0.19, "mean_states_per_eV_per_atom_in_ranges_from_the_fermi_level": {"−1.5 to 0 eV": 0.096, "−0.3 to 0 eV": 0.17, "0 to 0.3 eV": 0.2, "0 to 1.5 eV": 0.38}, "shares_at_the_fermi_level_percent": {"Y 4d": 81, "P 3p": 11, "Te 5p": 2, "the rest": 5}, "states_at_the_fermi_level_per_eV_per_atom_of_its_element": {"Y 4d": 0.3, "P 3p": 0.052, "Te 5s": 0.002, "Te 5p": 0.044}}, "ground_state": {"method": "r²SCAN", "program": "our DFT code", "energy_above_hull_meV_per_atom": 35, "magnetic_order": "none"}, "notes_on_the_results": {"notes": ["Part of Y 4d lies far down, among the s bands, which pull its lower mark down to −9.3 eV, and can pull its centre too, which comes out at −3.55 eV, so neither is given as a value.", "Within 1.5 eV of the Fermi level the density of states, per eV and atom and averaged over about 0.1 eV, is highest (0.65) at the upper end of that range. Within 1.5 eV of the Fermi level it is lowest (0.037) at −0.95 eV."]}, "run_times": {"this_property": ["Our DFT code, r²SCAN single point with density of states (10 atoms, 9×9×9 k-mesh, 17×17×17 k-mesh for the density of states): 58 s on 16 vCPUs (AMD EPYC)."]}}